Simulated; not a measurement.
{"formula": "MnCoAl12", "space_group": "Amm2", "property": "relaxed structure and formation energy", "method": {"name": "r²SCAN", "program": "dft", "known_error": "On magnetic metals in our tests, it missed measured formation enthalpies by 0.08 eV per atom and volumes by 2% on average. Its competing phases and elements may have used one too. Put on one zero, their energies agreed within 0.13 meV per atom in nine of ten, but about one magnetic run in fifty ended in another state."}, "notes": ["A learned potential took the relaxation's first steps, and DFT finished it. No distortion of lower symmetry was looked for, except any that an order of spins or orbitals brings, so the crystal may be unstable against one.", "The hull is built from a list of measured and predicted phases of these elements, in the same method. Most of those were relaxed by a learned potential and then loosely by DFT, which in a few left the potential's cell as it was.", "In our tests the cohesive energies of 22 transition metals missed by 0.4 eV per atom on average, and a compound carries its elements' errors in proportion.", "The states at the Fermi level are averaged over about 0.1 eV.", "A label such as Al1 counts that element's sites, in the structure's order.", "The formation energy is relative to antiferromagnetic δ-Mn (lower in r²SCAN than its usual form), ferromagnetic fcc Co (lower in r²SCAN than its usual form) and fcc Al.", "Our list of phases has no other structure of this formula, so none was compared.", "r²SCAN puts the magnetic metals Cr, Fe and Co too low in energy beside many of their compounds, so one that has been made can seem unstable, most of all where that element is among its competing phases. In our tests, the formation energies of CoSb, Co₂P, Zr₂Co, HfCo₂, FeGe, FeSi and Cr₃Si lay about 0.1 to 0.2 eV per atom above measured ones, but those of Pt's alloys with Cr or Fe (CrPt₃, FePt, FePt₃ and Fe₃Pt) lay about as far below.", "r²SCAN can give a metal moments that are too large, or that the real one lacks, and can choose the wrong order."], "values": {"formation_energy_eV_per_atom": -0.15, "energy_above_hull_meV_per_atom": 27, "cohesive_energy_eV_per_atom": 3.8, "band_gap_eV": 0.0, "states_at_fermi_level_per_eV_per_atom": 0.26, "unenhanced_sommerfeld_coefficient_mJ_per_K2_per_mol_of_atoms": 0.61, "density_g_per_cm3": 3.5, "volume_Å3_per_atom": 14.83, "magnetic_order": "antiferromagnetic", "kind_of_order_is_decided_in_this_method": true, "net_moment_μB_per_formula_unit": 0.0, "dimensions_of_bonding": 3, "is_polar": true, "nearest_neighbours_Å": {"Co–Al": 2.42, "Mn–Al": 2.44}, "neighbours": {"Mn": "10 Al at 2.44 to 2.61 Å", "Co": "10 Al at 2.42 to 2.60 Å", "Al1": "1 Mn at 2.44 Å and 10 Al at 2.55 to 2.95 Å", "Al2": "1 Co at 2.42 Å and 10 Al at 2.55 to 2.98 Å", "Al3": "2 Mn at 2.51 and 2.61 Å and 9 Al at 2.69 to 2.95 Å", "Al4": "2 Co at 2.52 and 2.60 Å and 9 Al at 2.70 to 2.98 Å", "Al5": "1 Co at 2.54 Å, 1 Mn at 2.56 Å and 9 Al at 2.63 to 2.91 Å"}, "lowest_mixture_of_other_formulas": [{"formula": "Co2Al9", "space_group": "P2_1/c", "share_of_atoms": 0.393, "formation_energy_eV_per_atom": -0.283, "structure_is_from": "the Materials Project"}, {"formula": "Mn3Al10", "space_group": "P6_3/mmc", "share_of_atoms": 0.309, "formation_energy_eV_per_atom": -0.214, "structure_is_from": "the Materials Project"}, {"formula": "Al", "share_of_atoms": 0.298}], "energy_above_that_mixture_meV_per_atom": 27}, "structure": {"cell": {"a": 8.694, "b": 7.412, "c": 6.443}, "sites": [["Mn", "2a", 0, 0, 0], ["Co", "2b", 0.5, 0, 0.0728], ["Al", "4c", 0.1512, 0, 0.6813], ["Al", "4c", 0.3476, 0, 0.3867], ["Al", "4d", 0, 0.1811, 0.3291], ["Al", "4e", 0.5, 0.1824, 0.7432], ["Al", "8f", 0.252, 0.1772, 0.0322]], "relaxed_in": "r²SCAN", "before_relaxation": {"source": "a guess, made by putting other elements into another crystal's structure, and relaxing or resizing it with learned potentials", "space_group": "Amm2", "cell": {"a": 8.71, "b": 7.42, "c": 6.397}, "sites": [["Mn", "2a", 0, 0, 0], ["Co", "2b", 0.5, 0, 0.0722], ["Al", "4c", 0.1494, 0, 0.681], ["Al", "4c", 0.3486, 0, 0.3871], ["Al", "4d", 0, 0.1818, 0.3279], ["Al", "4e", 0.5, 0.1823, 0.7404], ["Al", "8f", 0.2507, 0.1767, 0.0322]]}}, "notes_on_the_results": {"notes": ["The relaxed crystal is itself among the listed phases, one built by analogy with a form of MnFeAl₁₂."]}, "run_times": {"relaxation_and_ground_state": ["The learned potential PET-OMat, first guess at the structure, which DFT may not use (14 atoms): 13 s on 4 vCPUs (AMD EPYC).", "r²SCAN single point, 2 runs (14 atoms): 10 s (48 k-points, spin-polarised) and 11 s (216 k-points, light settings) on 4 vCPUs (AMD EPYC).", "r²SCAN single point, 17 runs (spin-polarised): from 9 s (14 atoms, 216 k-points, light settings) to 49 s (28 atoms, 240 k-points) on 16 vCPUs, summing to 7.2 min.", "r²SCAN relaxation, 9 runs (spin-polarised): from 19 s (14 atoms, 192 k-points, 5 steps) to 56 s (28 atoms, 240 k-points, 4 steps) on 16 vCPUs (AMD EPYC), summing to 5.2 min.", "r²SCAN single point, 2 runs (14 atoms, spin-polarised, light settings): 22 s (192 k-points) and 25 s (240 k-points) on 16 vCPUs (AMD EPYC).", "r²SCAN single point with band energies (28 atoms, 240 k-points, bands at 108 k-points, spin-polarised): 82 s on 16 vCPUs (AMD EPYC).", "Together these used 3.9 vCPU-hours."]}}